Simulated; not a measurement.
{"formula": "Cs4PrAc3O8", "space_group": "R-3m", "property": "refractive index and optical absorption", "method": {"name": "r²SCAN by independent particles, moved to HSE06's gap, without excitons, local fields, phonons or spin–orbit coupling", "program": "our DFT code", "known_error": "We have no test with 4f electrons held in the core, and in our tests on 54 other crystals with direct gaps over 1.2 eV, it missed the refractive index measured below the gap by 3% on average."}, "notes": ["The 4f electrons of Pr are held in the core, so every transition from or to them is missing, and the real crystal can absorb light below these onsets.", "Spin–orbit coupling, which is left out, narrows the band gap by an estimated 0.28 eV, and may move the onsets by as much.", "The onsets share the error of HSE06's gap. In our tests on six semiconductors with 4f electrons in the core, HSE06's gap was narrower than the measured one, mostly an edge of absorption, by 0.35 eV on average and by up to 0.6.", "The remaining notes are on the crystal's structure and ground state.", "Pr is calculated as trivalent, with its 4f electrons held in the core, so their moment and levels are left out. Its PAW file is pslibrary's, regenerated with an added f projector that was set by agreement with VASP.", "Pr's filled 4f level can really lie above the anions' bands, and narrow the gap greatly.", "The gap in r²SCAN is usually too narrow, unless a real 4f level lies inside it.", "With spin–orbit coupling a gap in r²SCAN is usually too narrow, so it needn't be nearer the real one than the gap without.", "The ground state's values with spin–orbit coupling are our DFT code's without it, plus the changes that VASP finds in r²SCAN, since our DFT code can't add it with our PAW files that hold 4f electrons in the core."], "caution": "The crystal's structure or ground state is in some doubt; see the notes after the results.", "values": {"refractive_index_at_long_wavelengths": 1.9, "electronic_permittivity": 3.59, "refractive_index_at_589_nm": 1.93, "refractive_index_at_589_nm_by_polarisation": {"across c": 1.95, "along c": 1.89}, "birefringence_at_long_wavelengths": 0.052, "birefringence_at_589_nm": 0.056, "abbe_number": 34, "onset_of_direct_absorption_at_1_per_μm_eV": 4.07, "onset_above_band_gap_eV": 0.38, "onset_of_direct_absorption_at_10_per_μm_eV": 5.33, "direct_absorption_at_589_nm_per_μm": 0, "efficiency_of_an_ideal_solar_cell_0.5_μm_thick_by_direct_absorption_percent": 0.1}, "structure": {"cell": {"a": 7.711, "c": 20.838}, "sites": [["Cs", "3a", 0, 0, 0], ["Cs", "9e", 0.5, 0, 0], ["Pr", "3b", 0, 0, 0.5], ["Ac", "9d", 0.5, 0, 0.5], ["O", "6c", 0, 0, 0.2251], ["O", "18h", 0.1624, 0.8376, 0.558]], "relaxed_in": "r²SCAN", "starting_structure": "a calculated one from the Alexandria database"}, "ground_state": {"method": "r²SCAN", "program": "our DFT code", "energy_above_hull_meV_per_atom": 8, "magnetic_order_without_4f_moments": "none"}, "notes_on_the_results": {"notes": ["Every transition is moved up by 0.92 eV, which makes the least direct gap 3.69 eV, as in HSE06. That is also its band gap. The calculated cell is nearly 4 copies of a smaller one, whose bands it folds together, so the least direct gap here may be an indirect gap of that smaller cell.", "The transition across r²SCAN's least direct gap, at Γ in this cell's folded zone, is weak: its Kane energy 2|p|²/m is 0.02 eV, as a mean over polarisations (0.03 across c and 0.00 along c). Several states lie at each end, and the Kane energy is summed over those at one end. The first transition at that point whose mean Kane energy is 1 eV or more lies 1.43 eV higher.", "Direct absorption that is under 1 per μm, but can still matter in a thick piece, begins at the least direct gap of 3.69 eV.", "Some polarisation reaches 1 per μm at 3.97 eV, and at 4.17 eV all of them do, a spread of 0.20 eV. By axis, it is first reached at 3.97 eV across c and 4.17 eV along c.", "Up to 11 eV, the mean ε₂, smoothed by 0.1 eV, has a peak of 5.2 at 8.1 eV.", "The remaining notes are on the crystal's structure and ground state.", "The ground state's band edges weren't searched for again with spin–orbit coupling, so its gap with that may be too wide."]}, "run_times": {"this_property": ["Our DFT code, HSE06 single point with band energies (16 atoms, 3×3×3 k-mesh, bands at 3 k-points): 5.8 min on 32 vCPUs (Intel Xeon).", "Our DFT code, r²SCAN single point with independent-particle optics, 2 runs (16 atoms, 4×4×4 k-mesh): 51 s (1 k-point for the optics, 72 empty bands) and 42 min (108 empty bands, k·p interpolation between the k-points) on 4 vCPUs (Intel Xeon).", "Together these used 6.0 vCPU-hours."]}}